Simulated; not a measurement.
{"formula": "Sc2C", "space_group": "P-3m1", "property": "a calculation that gave no result", "of": {"calculation": "magnetocrystalline anisotropy", "settings": {"functional": "r2SCAN", "self-consistent": false}}, "method": {"name": "magnetocrystalline anisotropy, for the crystal as relaxed in r²SCAN", "program": "dft"}, "notes": ["The remaining notes are on the crystal's structure and ground state.", "A real form can lie above another if it is made at high pressure or temperature. DFT can also misrank two forms, as r²SCAN puts rutile above anatase, and hcp Co above bcc."], "caution": "The crystal's structure or ground state is in some doubt; see the notes after the results.", "structure": {"cell": {"a": 3.338, "c": 5.611}, "sites": [["Sc", "2d", "1/3", "2/3", 0.2185], ["C", "1a", 0, 0, 0]], "relaxed_in": "r²SCAN", "starting_structure": "a calculated one from the Materials Project"}, "ground_state": {"method": "r²SCAN", "program": "dft", "energy_above_hull_meV_per_atom": 25, "magnetic_order": "antiferromagnetic"}, "notes_on_the_results": {"notes": ["The anisotropy is not settled, since the spins' response to spin–orbit coupling could not be solved.", "The remaining notes are on the crystal's structure and ground state.", "The crystal lies 25 meV per atom above another structure of this formula, one built by analogy with a form of Lu₂C, in space group R-3m.", "Only some starts reach its moments, and DFT often gives such a metal moments that the real one lacks, so this one's may not be real."]}, "run_times": {"this_calculation": ["r²SCAN single point with force-theorem magnetic anisotropy, stopped by an error (6 atoms, 450 k-points, spin-polarised): 10 s on 16 vCPUs (AMD EPYC)."]}}